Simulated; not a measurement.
{"film": "amorphous SiO₂ with one OH group to six Si", "guest": "W", "charge": "+1", "method": "Plane-wave PAW DFT in our DFT code, at Γ, in fixed periodic cells with one added atom of the guest. Many starts were proposed by a learned potential, and r²SCAN found every structure here, with a cutoff of 330 eV, coarse grids and a held total spin. Energies are single points at those structures, with a free spin and the program's search for lower electronic states, in r²SCAN, r²SCAN+rVV10 and PBEsol at 570 eV, and in HSE06 and DD-PBE0 at 510 eV. (The cutoffs are smooth, and the program's warnings quote their upper ends, 10% higher.) Another method may prefer another site, spin or path than r²SCAN's. DD-PBE0 is PBE0 with 1/ε∞ of exact exchange, here 0.47. A full shell with a wide gap was tested for a magnetic state only in r²SCAN. There is no spin–orbit coupling, and no thermal or zero-point term. A cell's highest filled and lowest empty Kohn–Sham levels are given where they lie at the guest, shifted for its images, which can put them outside the gap.", "cells": "The film is modelled by 5 periodic cells, with no surface, which were chosen from 12 for a low energy and a wide gap. Each was built from chosen groups, with no dangling bond, by Wooten, Winer and Weaire's bond switching on our own rough springs, at a chosen 2.15 g/cm³, so its chemistry is assumed, and a deposited film has more defects. The learned potential PET-MAD-S 1.6 then relaxed each, with or without a brief anneal, and kept whichever of 60 or more local disturbances lowered it, and r²SCAN+rVV10 relaxed it to zero stress. This record uses 3 of them.", "check_against_measurements": "This film and charge haven't been checked. In the method's main check, which it missed, singly charged ions' barriers in SiO₂ and As₂Se₃ were about a quarter too low. Six looser comparisons were from 56% too low to 31% too high, and four disputed or doubtful measurements were missed by factors of 2 to 9.", "known_errors": "Cells' barriers scatter by a median 21% of their mean. A missed chain leaves a barrier too high, and a missed site too low. Searched twice as hard from another seed, 11 barriers under 2.8 eV moved by a mean of 7% (37% at worst). Higher ones are usually too high: 11 moved by a mean of 12% (39% at worst), mostly downwards. The RPA, at r²SCAN's structures, differed from 113 full shells' barriers by a mean of 4%, and VASP's r²SCAN from 14 barriers by 1%. In cells four times as large, 9 barriers at charge +1 moved by a mean of 1.4%, and 3 other saddles weren't found again. Real films have rarer and deeper traps, and other defects, than a few small cells do.", "film_alone": {"atoms_in_a_cell": {"Si": 36, "O": 75, "H": 6}, "density_g_per_cm3": 2.2, "r²SCAN_permittivity_at_Γ_as_a_median_of_three_cells": {"static": 3.94, "optical": 2.13}, "gap_at_Γ_eV": {"r²SCAN": 6.36, "r²SCAN+rVV10": 6.23, "PBEsol": 5.64, "HSE06": 7.5, "DD-PBE0": 10.59}}, "definitions": "A cell's barrier is the highest top on the lowest chain of hops found that takes the guest from its lowest site to a site at least 10 Å away, and counts from the lowest site. The search, in r²SCAN, pulled the guest from the low sites in many directions, ran elastic bands between some of them, converged the saddles that mattered, and relaxed to both sides of each. The other methods were run only at the first site and r²SCAN's one or two highest tops, so they can miss their own highest. It's that atom's own barrier, with no field and no other defect. The charge is the whole cell's, and the barrier has no correction for its images. The film's strain energy is that of its atoms as they stand, with the guest taken away, over the untouched film. Its lasting change compares the last site with the first, each emptied and relaxed. Two of the film's atoms count as bonded up to 0.33 Å over their covalent radii's sum, unless both are Si, Ge, B or P and they share two or more N, O or C neighbours. A bond is listed as broken or made only if their distance also changes by over 0.5 Å, and a metal's contacts with metals, Si or Ge aren't listed.", "this_charge's_mean_energy_over_the_stablest_at_mid-gap_eV": {"r²SCAN": 0.0, "HSE06": 0.0}, "mean_barrier_eV": {"r²SCAN": 5.17, "r²SCAN+rVV10": 5.15, "PBEsol": 4.62, "HSE06": 5.12, "DD-PBE0": 5.44}, "methods_spread_percent_of_r²SCAN's": 16, "methods_agree_on_the_cells'_order": true, "rates": {"about": "log₁₀ of the rate a second of such a move, from each method's mean barrier, with an assumed prefactor of 10¹³ a second, no field, and the film and the charge unchanged. An error of 0.2 eV is 1.5 powers of ten at 400 °C.", "100 °C": {"r²SCAN": -56.8, "r²SCAN+rVV10": -56.6, "PBEsol": -49.4, "HSE06": -56.2, "DD-PBE0": -60.5, "r²SCAN's_slowest_and_fastest_cells": [-63.3, -53.2]}, "400 °C": {"r²SCAN": -25.7, "r²SCAN+rVV10": -25.6, "PBEsol": -21.6, "HSE06": -25.3, "DD-PBE0": -27.7, "r²SCAN's_slowest_and_fastest_cells": [-29.3, -23.7]}}, "by_cell": {"cell 1": {"search": "5 paths that a learned potential proposed, 362 pulls (95 of them drawing together atoms of the film that had lost a bond) and 14 bands met 239 sites and 22 converged saddles, in 18,439 force calls, of which the last 7,706 gained little or nothing.", "barrier_eV": {"r²SCAN": 4.98, "r²SCAN+rVV10": 5.01, "PBEsol": 4.45, "HSE06": 4.82, "DD-PBE0": 5.21}, "r²SCAN": {"lowest_site": {"film's_bonds_changed": {"broken": {"Si–O": 1, "O–H": 2}, "made": {"Si–O": 1}}, "neighbours_Å": "H 1.65, H 1.67, O 1.81, O 1.85, O 2.27, O 2.57", "guest's_Bader_charge_e": 2.29, "cell's_moment_μB": 1.0, "guest's_Hirshfeld_moment_μB": 0.87, "highest_filled_level": {"over_the_film's_valence_edge_eV": 0.94, "share_on_the_guest": 0.61}, "lowest_empty_level": {"over_the_film's_valence_edge_eV": 3.18, "share_on_the_guest": 0.55}, "film's_strain_energy_eV": 10.66, "atoms_within_3.6_Å_of_the_guest_xyz": "H -0.42 -0.17 -1.59; H 0.21 1.46 -0.78; O -1.64 0.53 0.56; O 1.85 -0.13 -0.02; O 0.18 -2.22 0.45; O 0.33 -0.71 2.45; Si 0.27 -2.31 2.12; O 0.03 1.85 2.59; Si -2.58 1.89 0.37; O 0.53 -2.33 -2.19; Si 3.11 0.84 0.39; Si 0.53 -3.22 -0.85; O -1.62 3.14 0.18; Si 0.22 0.54 3.53"}, "highest_top": {"distance_from_the_lowest_site_Å": 1.3, "film's_bonds_changed_since_then": {"broken": {"Si–O": 1}, "made": {"Si–O": 1}}, "neighbours_Å": "H 1.67, H 1.67, O 1.76, O 2.08, O 2.14, O 2.47", "guest's_Bader_charge_e": 2.25, "cell's_moment_μB": 1.0, "guest's_Hirshfeld_moment_μB": 0.87, "lowest_empty_level": {"over_the_film's_valence_edge_eV": 1.89, "share_on_the_guest": 0.57}, "film's_strain_energy_eV": 14.49, "atoms_within_3.6_Å_of_the_guest_xyz": "H 1.01 0.60 -1.18; H -0.98 -1.13 -0.74; O -1.29 1.15 -0.30; O 0.78 -0.53 1.85; O 1.23 -1.75 -0.08; O 0.87 1.86 1.38; Si 1.27 -2.12 1.55; Si 0.96 0.93 2.72; H 1.56 2.48 1.08; Si -1.93 2.70 -0.42; Si 1.52 -2.57 -1.55; O 1.26 -1.53 -2.73"}, "hops": [{"top_eV": 4.98, "top_is": "the highest point of a pull or a band, as no saddle converged", "neighbours_at_the_top_Å": "H 1.67, H 1.67, O 1.76, O 2.08, O 2.14, O 2.47", "next_site_eV": 2.16, "neighbours_there_Å": "H 1.65, H 1.67, O 1.81, O 1.84, O 2.38", "guest_moves_Å": 3.3, "film's_largest_move_Å": 4.9, "lesser_sites_passed": 4}, {"top_eV": 4.21, "top_is": "the highest point of a pull or a band, as no saddle converged", "neighbours_at_the_top_Å": "H 1.67, H 1.68, O 1.77, O 2.18, O 2.24, O 2.45", "next_site_eV": 2.71, "neighbours_there_Å": "H 1.66, H 1.68, O 1.82, O 1.87, O 2.43, O 2.47", "guest_moves_Å": 1.1, "film's_largest_move_Å": 2.6}, {"top_eV": 4.44, "neighbours_at_the_top_Å": "H 1.67, H 1.68, O 1.87, O 1.99, O 2.17, O 2.18, O 2.42", "next_site_eV": 0.16, "neighbours_there_Å": "H 1.66, H 1.69, O 1.86, O 1.88, O 2.19, O 2.21, O 2.74", "guest_moves_Å": 5.1, "film's_largest_move_Å": 6.9, "lesser_sites_passed": 6}, {"top_eV": 1.26, "top_is": "the highest point of a pull or a band, as no saddle converged", "neighbours_at_the_top_Å": "H 1.65, H 1.69, O 1.83, O 1.84, O 2.33, O 2.58", "next_site_eV": 0.13, "neighbours_there_Å": "H 1.66, H 1.68, O 1.87, O 1.87, O 2.20, O 2.22, O 2.55", "guest_moves_Å": 0.1, "film's_largest_move_Å": 1.8, "lesser_sites_passed": 2}, {"top_eV": 2.69, "neighbours_at_the_top_Å": "H 1.68, O 1.88, H 1.95, O 2.21, O 2.26, O 2.30", "next_site_eV": 1.68, "neighbours_there_Å": "H 1.68, O 1.92, O 2.10, O 2.20, O 2.25, O 2.53", "guest_moves_Å": 0.6, "film's_largest_move_Å": 2.3, "lesser_sites_passed": 1}, {"top_eV": 4.25, "neighbours_at_the_top_Å": "H 1.66, O 2.07, O 2.17, O 2.20, O 2.44, O 2.59, O 2.77", "next_site_eV": 2.37, "neighbours_there_Å": "H 1.66, O 1.98, O 2.17, O 2.29, O 2.41, O 2.70, O 2.72", "guest_moves_Å": 4.1, "film's_largest_move_Å": 5.1, "lesser_sites_passed": 3}], "film's_bonds_changed_at_the_end": {"broken": {"Si–O": 1, "O–H": 1}, "made": {"Si–O": 1, "O–H": 2}}, "lasting_change_in_the_film_eV": 0.39}}, "cell 2": {"search": "4 paths that a learned potential proposed, 296 pulls (96 of them drawing together atoms of the film that had lost a bond) and 10 bands met 200 sites and 22 converged saddles, in 14,344 force calls, of which the last 7,575 gained little or nothing.", "barrier_eV": {"r²SCAN": 4.9, "r²SCAN+rVV10": 4.86, "PBEsol": 4.3, "HSE06": 4.79, "DD-PBE0": 4.95}, "r²SCAN": {"lowest_site": {"film's_bonds_changed": {"broken": {"O–H": 2}}, "neighbours_Å": "H 1.68, H 1.68, O 1.81, O 1.87, O 2.22", "guest's_Bader_charge_e": 2.29, "cell's_moment_μB": 1.0, "guest's_Hirshfeld_moment_μB": 0.82, "highest_filled_level": {"over_the_film's_valence_edge_eV": 1.32, "share_on_the_guest": 0.56}, "lowest_empty_level": {"over_the_film's_valence_edge_eV": 2.79, "share_on_the_guest": 0.55}, "film's_strain_energy_eV": 11.32, "atoms_within_3.6_Å_of_the_guest_xyz": "H 0.37 0.43 1.58; H 0.42 1.36 -0.89; O 1.39 -0.73 -0.91; O -1.46 -1.15 -0.22; O -1.64 1.49 0.13; O -1.79 0.31 -2.26; Si -2.05 -1.22 -1.77; Si -2.29 1.62 -1.43; O 0.48 -2.90 1.57; Si 2.29 -0.76 -2.31; Si -2.24 2.44 1.38"}, "highest_top": {"distance_from_the_lowest_site_Å": 9.4, "film's_bonds_changed_since_then": {"broken": {"Si–O": 3}, "made": {"Si–O": 4}}, "neighbours_Å": "H 1.64, H 1.66, O 1.84, O 2.08, O 2.16, O 2.23, O 2.60", "guest's_Bader_charge_e": 2.1, "cell's_moment_μB": 1.0, "guest's_Hirshfeld_moment_μB": 0.78, "highest_filled_level": {"over_the_film's_valence_edge_eV": 1.15, "share_on_the_guest": 0.58}, "lowest_empty_level": {"over_the_film's_valence_edge_eV": 3.03, "share_on_the_guest": 0.58}, "film's_strain_energy_eV": 13.62, "atoms_within_3.6_Å_of_the_guest_xyz": "H 1.42 0.77 0.28; H 0.39 1.28 0.98; O -0.58 1.26 -1.21; O -1.65 0.29 1.23; O 1.09 -1.78 -0.54; O 0.42 -0.85 2.02; O -2.13 -1.41 -0.51; O 2.46 0.05 -1.49; Si -1.03 -0.30 2.70; H 0.89 -2.74 -0.51; Si -2.94 -0.16 0.17; Si 2.70 -1.24 -0.58; Si 2.11 -0.53 2.29; Si -2.01 1.53 -2.00; O 2.97 -0.89 0.97; O -3.12 1.00 -0.92; O 0.65 0.07 -3.41; O 2.09 1.01 2.70"}, "hops": [{"top_eV": 0.85, "top_is": "the highest point of a pull or a band, as no saddle converged", "neighbours_at_the_top_Å": "H 1.68, H 1.69, O 1.86, O 1.89, O 2.35, O 2.69", "next_site_eV": 0.27, "neighbours_there_Å": "H 1.65, H 1.67, O 1.84, O 1.86, O 2.11, O 2.82", "guest_moves_Å": 1.2, "film's_largest_move_Å": 1.7}, {"top_eV": 4.16, "neighbours_at_the_top_Å": "H 1.66, H 1.66, O 1.77, O 2.11", "next_site_eV": -0.01, "neighbours_there_Å": "H 1.66, H 1.69, O 1.79, O 1.83, O 2.29", "guest_moves_Å": 3.1, "film's_largest_move_Å": 4.5, "lesser_sites_passed": 4}, {"top_eV": 2.94, "neighbours_at_the_top_Å": "H 1.66, H 1.67, O 1.91, O 1.91, O 2.10, O 2.54", "next_site_eV": 1.99, "neighbours_there_Å": "H 1.67, H 1.69, O 1.84, O 1.87, O 2.27, O 2.45", "guest_moves_Å": 2.8, "film's_largest_move_Å": 3.2, "lesser_sites_passed": 2}, {"top_eV": 4.79, "neighbours_at_the_top_Å": "H 1.67, H 1.67, O 1.82, O 2.03, O 2.19, O 2.49", "next_site_eV": 3.61, "neighbours_there_Å": "H 1.66, H 1.67, O 1.83, O 2.04, O 2.08, O 2.29", "guest_moves_Å": 3.1, "film's_largest_move_Å": 3.5, "lesser_sites_passed": 2}, {"top_eV": 4.9, "neighbours_at_the_top_Å": "H 1.64, H 1.66, O 1.84, O 2.08, O 2.16, O 2.23, O 2.60", "next_site_eV": 2.38, "neighbours_there_Å": "H 1.65, H 1.67, O 1.87, O 1.89, O 2.14, O 2.25, O 2.70", "guest_moves_Å": 2.0, "film's_largest_move_Å": 2.3, "lesser_sites_passed": 4}, {"top_eV": 4.06, "neighbours_at_the_top_Å": "H 1.61, H 1.64, O 1.90, O 1.95, O 2.24, O 2.31, O 2.67", "next_site_eV": 3.63, "neighbours_there_Å": "H 1.62, H 1.67, O 1.89, O 1.92, O 2.12, O 2.46, O 2.48", "guest_moves_Å": 1.6, "film's_largest_move_Å": 3.5}], "film's_bonds_changed_at_the_end": {"broken": {"Si–O": 3, "O–H": 1}, "made": {"Si–O": 3, "O–H": 1}}, "lasting_change_in_the_film_eV": 1.68}}, "cell 3": {"search": "10 paths that a learned potential proposed, 351 pulls (98 of them drawing together atoms of the film that had lost a bond) and 7 bands met 298 sites and 24 converged saddles, in 18,867 force calls, of which the last 7,741 gained little or nothing.", "barrier_eV": {"r²SCAN+rVV10": 5.58, "PBEsol": 5.12, "HSE06": 5.74, "DD-PBE0": 6.15}, "r²SCAN": {"lowest_site": {"film's_bonds_changed": {"broken": {"O–H": 2}}, "neighbours_Å": "H 1.66, H 1.68, O 1.83, O 1.83, O 2.56, O 2.76", "guest's_Bader_charge_e": 2.24, "cell's_moment_μB": 1.0, "guest's_Hirshfeld_moment_μB": 0.85, "highest_filled_level": {"over_the_film's_valence_edge_eV": 1.11, "share_on_the_guest": 0.59}, "lowest_empty_level": {"over_the_film's_valence_edge_eV": 2.92, "share_on_the_guest": 0.56}, "film's_strain_energy_eV": 11.08, "atoms_within_3.6_Å_of_the_guest_xyz": "H -0.73 1.40 0.49; H 0.01 0.91 -1.41; O -1.58 -0.88 0.26; O 1.33 0.34 1.20; O 2.08 -0.79 -1.25; O -0.02 -2.03 -1.88; Si -2.16 -1.42 1.74; O -1.63 -0.27 2.75; Si 2.82 1.11 1.28; Si 1.60 -2.20 -1.94; O 2.52 2.48 0.48"}, "highest_top": {"distance_from_the_lowest_site_Å": 5.7, "film's_bonds_changed_since_then": {"broken": {"Si–O": 1, "O–H": 1}, "made": {"Si–O": 1, "O–H": 1}}, "neighbours_Å": "H 1.61, H 1.63, O 1.92, O 1.95, O 2.15", "guest's_Bader_charge_e": 2.08, "cell's_moment_μB": 1.0, "guest's_Hirshfeld_moment_μB": 0.91, "highest_filled_level": {"over_the_film's_valence_edge_eV": 0.54, "share_on_the_guest": 0.65}, "lowest_empty_level": {"over_the_film's_valence_edge_eV": 2.9, "share_on_the_guest": 0.61}, "film's_strain_energy_eV": 14.75, "atoms_within_3.6_Å_of_the_guest_xyz": "H -0.58 -0.52 1.41; H 1.17 -0.33 1.09; O 0.11 1.50 1.19; O -1.24 -1.41 -0.55; O -1.64 1.29 -0.52; O 0.49 -2.41 0.78; Si -0.50 -2.87 -0.42; O -2.78 0.11 1.67; Si -2.97 1.23 0.54; Si 1.30 2.03 2.20; Si -2.68 1.00 -1.84; O -2.08 -0.21 -2.71; O 2.30 0.82 2.44; O 0.43 -2.97 -1.72"}, "hops": [{"top_eV": 5.5, "top_is": "the highest point of a pull or a band, as no saddle converged", "neighbours_at_the_top_Å": "H 1.64, H 1.66, O 1.95, O 2.12, O 2.39", "next_site_eV": 0.45, "neighbours_there_Å": "H 1.64, H 1.68, O 1.84, O 1.86, O 2.28", "guest_moves_Å": 2.4, "film's_largest_move_Å": 5.2, "lesser_sites_passed": 2}, {"top_eV": 5.2, "neighbours_at_the_top_Å": "H 1.64, H 1.66, O 1.89, O 2.16, O 2.17, O 2.35, O 2.78", "next_site_eV": 0.29, "neighbours_there_Å": "H 1.67, H 1.67, O 1.84, O 1.86, O 2.34, O 2.82", "guest_moves_Å": 1.0, "film's_largest_move_Å": 3.8, "lesser_sites_passed": 3}, {"top_eV": 5.06, "top_is": "the highest point of a pull or a band, as no saddle converged", "neighbours_at_the_top_Å": "H 1.64, H 1.68, O 1.93, O 2.04, O 2.08, O 2.18, O 2.51", "next_site_eV": 2.99, "neighbours_there_Å": "H 1.63, H 1.67, O 2.00, O 2.06, O 2.13, O 2.15, O 2.32, O 2.59", "guest_moves_Å": 4.3, "film's_largest_move_Å": 5.6, "lesser_sites_passed": 1}, {"top_is": "the highest point of a pull or a band, as no saddle converged", "neighbours_at_the_top_Å": "H 1.61, H 1.63, O 1.92, O 1.95, O 2.15", "next_site_eV": 2.62, "neighbours_there_Å": "H 1.66, H 1.68, O 1.92, O 2.05, O 2.12, O 2.29, O 2.32", "guest_moves_Å": 1.4, "film's_largest_move_Å": 4.5}, {"top_eV": 5.32, "top_is": "the highest point of a pull or a band, as no saddle converged", "neighbours_at_the_top_Å": "H 1.84, O 2.05, O 2.09, O 2.19, O 2.42, O 2.53", "next_site_eV": 2.42, "neighbours_there_Å": "H 1.69, O 2.02, O 2.13, O 2.17, O 2.29, O 2.30", "guest_moves_Å": 2.4, "film's_largest_move_Å": 3.0, "lesser_sites_passed": 3}, {"top_eV": 4.13, "top_is": "the highest point of a pull or a band, as no saddle converged", "neighbours_at_the_top_Å": "H 1.68, O 1.81, O 2.10, O 2.26, O 2.27", "next_site_eV": 3.1, "neighbours_there_Å": "H 1.69, O 1.81, O 2.17, O 2.38, O 2.40", "guest_moves_Å": 3.7, "film's_largest_move_Å": 4.7, "lesser_sites_passed": 3}], "film's_bonds_changed_at_the_end": {"broken": {"Si–O": 2, "O–H": 1}, "made": {"Si–O": 2, "O–H": 2}}, "lasting_change_in_the_film_eV": 1.09}}}, "doubts": ["Some of these results are doubtful; see the notes after them."], "notes_on_the_results": {"doubts": ["The highest top in cell 1 is the highest point of a pull or a band, as no saddle converged, so it's rough.", "In cell 2 the guest leaves the film damaged, so a lower way probably exists, which may be a collective one.", "The highest top in cell 3 is the highest point of a pull or a band, as no saddle converged, so it's rough.", "In cell 3 the guest leaves the film damaged, so a lower way probably exists, which may be a collective one."]}, "run_times": ["further relaxations at one charge, in r²SCAN at the searches' cutoff, in our DFT code, 3 runs (118 atoms): 154 to 206 s each on one H100.", "a stretch of the search for hops, in r²SCAN at the searches' cutoff, in our DFT code, 6 runs (118 atoms): 697 to 3,593 s each on one H100.", "searches for saddles and their ends with a learned potential, and not DFT, 6 runs (118 atoms): 669 to 958 s each on one shared H100.", "saddles from proposed paths, in r²SCAN at the searches' cutoff, in our DFT code, 3 runs (118 atoms): 361 to 982 s each on one H100.", "single points in r²SCAN, with the search for lower states, in our DFT code, 12 runs (117 to 118 atoms): 103 to 1,810 s each on 8 vCPUs (AMD EPYC 9755).", "single points in r²SCAN, then r²SCAN+rVV10, then PBEsol, with the search for lower states, in our DFT code, 8 runs (118 atoms): 210 to 359 s each on 8 vCPUs (AMD EPYC 9755).", "single points in HSE06, then DD-PBE0, with the search for lower states, in our DFT code, 8 runs (118 atoms): 29 to 54 s each on one H100.", "relaxations of the film with the guest taken out, in r²SCAN at the searches' cutoff, in our DFT code, 3 runs (117 atoms): 587 to 834 s each on 4 vCPUs (AMD EPYC 9755)."]}